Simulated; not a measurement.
{"material": "Ba₀.₅Sr₀.₅Hf₀.₂₅Ti₀.₇₅O₃/KNbO₃ on SrTiO₃(001)", "family": "junctions of perovskite oxides", "design": {"substrate": "SrTiO3", "face": "001", "first": "Ba0.5Sr0.5Hf0.25Ti0.75O3", "second": "KNbO3"}, "junction": "Ba₀.₅Sr₀.₅Hf₀.₂₅Ti₀.₇₅O₃/KNbO₃ on SrTiO₃(001)", "structure": "perovskite", "substrate": "SrTiO₃", "face": "(001)", "method": {"program": "dft", "version": "0.2.0 for most permittivities and relaxations of superlattices", "settings": "PAW at 520 eV. Each layer is relaxed in r²SCAN as a strained bulk crystal. Its band edges are those of a dielectric-dependent hybrid, which is PBE0 with its share of exact exchange set once to the inverse of the layer's electronic permittivity in r²SCAN. r²SCAN adds the shifts from a finer k-mesh and from spin–orbit coupling. The potentials at the atoms of an r²SCAN superlattice line up the two layers, whose middles are held while the interfaces relax, and the barriers are the mean of its two interfaces'."}, "check_against_measurements": {"summary": "The barrier for holes was compared with five measured junctions (Schafranek et al., 2011; Treske et al., 2015; Baniecki et al., 2017; Kim et al., 2019; Hoffmann et al., 2026), which are too few for a verdict. Two of the five are photoemission values that their authors think 0.3 and 0.4 eV too small, and two more junctions were left out since laboratories disagree. Its mean error was 0.58 eV in a value, more than the measured values' mean size of 0.34 eV, and 0.43 eV in a change between two junctions, which beats predicting no change (0.73 eV) only through one of the five. Two barriers calculated as 1.1 eV were measured as 0.16 and 0.30 eV, and one calculated as −0.54 eV as 0.15 eV. HSE06, which hadn't been chosen beforehand, did better on the same five, with 0.37 eV in a value and 0.16 eV in a change. The barrier for electrons did worse than predicting no change, with a mean error of 1.2 eV on six junctions, whose values were derived from valence offsets and gaps, or from tunnelling fits that their authors call underestimates (Kim et al., 2017 and 2019; Cho et al., 2021). Alloys and the gaps are unchecked.", "properties": {"barrier for holes": {"bar": "missed, with too few cases, an error in a change of 0.43 eV, against a bar of 0.35 and 0.73 for predicting no change, and an error in a value of 0.58 eV, against a bar of 0.17", "least_change_taken_as_resolved": "0.75 eV"}}, "failed": {"barrier for electrons": "an error in a change of 0.83 eV, against a bar of 0.13 and 0.27 for predicting no change"}}, "warnings": "An alloy is one small ordered cell, the interfaces are undoped, and the atoms don't vibrate. Whether a layer could be grown, or would relax its strain, separate or take another structure, is untested. Each bulk layer keeps a centre of inversion, so a ferroelectric is calculated unpolarised. The superlattice's free planes can polarise. In five junctions with a titanate, barring their moves in the plane changed the r²SCAN line-up by up to 0.05 eV. Relaxed in the DFT code's r²SCAN, eleven alloys' lattice constants lay from 0.1% below to 0.8% above the interpolated ones, so an alloy's strains can be out by that much. Two B cations in equal amounts are in rock-salt order, whose gap may be far from a random alloy's. The layers share an AO plane at one interface and a BO₂ plane at the other, and the barriers are the mean of the two. Those planes leave no charge even where the cations' valences differ, so any electron gas is left out.", "definitions": "The barrier for electrons is the second layer's conduction edge less the first's, and that for holes is the first's valence edge less the second's. Of the four methods, the last is the result, and the only one that the check against measurements speaks of. The substrate only sets the lattice in the plane. Strain is positive under tension, against a lattice that in an alloy is interpolated linearly between calculated ones.", "barriers_from_the_first_layer_into_the_second_eV": {"r²SCAN": {"electrons": -0.571, "holes": 0.201}, "HSE06": {"electrons": -0.75, "holes": 0.189}, "dielectric-dependent hybrid": {"electrons": -0.731, "holes": 0.129}, "that hybrid with spin–orbit coupling": {"electrons": -0.768, "holes": 0.123}}, "calculated_alignment": "staggered (type II)", "layers": [{"material": "Ba₀.₅Sr₀.₅Hf₀.₂₅Ti₀.₇₅O₃", "is_an_ordered_model_of_an_alloy": true, "strains_along_the_cell_vectors_in_the_plane_percent": [-2.23, -2.23], "principal_strains_in_the_plane_percent": [-2.23, -2.23], "strain_along_the_growth_percent": 1.88, "mean_bonds_A": {"Hf–O": 2.051, "Ti–O": 1.965}, "mean_B_O_B_angles_degrees": {"in the plane": 171.4, "across the plane": 180.0}, "electronic_permittivity_r2scan": 5.33, "share_of_exact_exchange": 0.188, "orbitals_of_the_edges_r2scan": {"valence": {"O 2p": 0.998}, "conduction": {"Ti 3d": 0.998}}, "gap_eV": {"r²SCAN": 2.371, "HSE06": 3.456, "dielectric-dependent hybrid": 3.631, "that hybrid with spin–orbit coupling": 3.629}, "structure_before_relaxing_A": {"symbols": ["O", "O", "O", "O", "O", "O", "O", "O", "O", "O", "O", "O", "Hf", "Ti", "Ti", "Ti", "Ba", "Sr", "Ba", "Sr"], "cell": [[5.524, 0.0, 0.0], [0.0, 5.524, 0.0], [0.0, 0.0, 8.099869]], "positions": [[1.2429, 1.5191, -0.202479], [4.0049, 1.2429, 0.202479], [1.5191, 4.2811, -0.202479], [4.2811, 4.0049, 0.202479], [0.276224, 0.0, 2.024967], [2.485776, 2.762, 2.024967], [1.2429, 1.5191, 4.252414], [4.0049, 1.2429, 3.847455], [1.5191, 4.2811, 4.252414], [4.2811, 4.0049, 3.847455], [-0.276224, 0.0, 6.074902], [3.038224, 2.762, 6.074902], [0.0, 0.0, 0.0], [2.762, 2.762, 0.0], [0.0, 0.0, 4.049935], [2.762, 2.762, 4.049935], [2.762, 0.0, 2.024967], [0.0, 2.762, 2.024967], [2.762, 0.0, 6.074902], [0.0, 2.762, 6.074902]]}, "structure_after_relaxing_A": {"symbols": ["O", "O", "O", "O", "O", "O", "O", "O", "O", "O", "O", "O", "Hf", "Ti", "Ti", "Ti", "Ba", "Sr", "Ba", "Sr"], "cell": [[5.524, 0.0, 0.0], [0.0, 5.524, 0.0], [1.9e-05, 3.4e-05, 8.141271]], "positions": [[1.223988, 1.621507, 8.141276], [3.937546, 1.262412, -2.7e-05], [1.586473, 4.261622, 8.141298], [4.300031, 3.902527, -5e-06], [-1.5e-05, 3.2e-05, 2.094523], [2.762021, 2.762, 2.065531], [1.385414, 1.375199, 4.070627], [4.192491, 1.428845, 4.070655], [1.331528, 4.095189, 4.070616], [4.138605, 4.148835, 4.070644], [5.524034, 2e-06, 6.046748], [2.761998, 2.762034, 6.07574], [-0.0, 0.0, -0.0], [2.762, 2.762, -0.0], [1e-05, 1.7e-05, 4.070636], [2.76201, 2.762017, 4.070636], [2.762002, 1.5e-05, 2.08957], [2e-06, 2.762002, 2.103071], [2.762017, 1.9e-05, 6.051701], [1.7e-05, 2.762032, 6.0382]]}}, {"material": "KNbO₃", "is_an_ordered_model_of_an_alloy": false, "strains_along_the_cell_vectors_in_the_plane_percent": [-2.26, -2.26], "principal_strains_in_the_plane_percent": [-2.26, -2.26], "strain_along_the_growth_percent": 0.91, "mean_bonds_A": {"Nb–O": 1.974}, "mean_B_O_B_angles_degrees": {"in the plane": 179.7, "across the plane": 179.9}, "electronic_permittivity_r2scan": 5.63, "share_of_exact_exchange": 0.178, "orbitals_of_the_edges_r2scan": {"valence": {"O 2p": 0.999}, "conduction": {"Nb 4d": 1.0}}, "gap_eV": {"r²SCAN": 2.002, "HSE06": 2.894, "dielectric-dependent hybrid": 3.028, "that hybrid with spin–orbit coupling": 2.983}, "structure_before_relaxing_A": {"symbols": ["O", "O", "O", "O", "O", "O", "O", "O", "O", "O", "O", "O", "Nb", "Nb", "Nb", "Nb", "K", "K", "K", "K"], "cell": [[5.524, 0.0, 0.0], [0.0, 5.524, 0.0], [0.0, 0.0, 8.102603]], "positions": [[1.2429, 1.5191, -0.202594], [4.0049, 1.2429, 0.202594], [1.5191, 4.2811, -0.202594], [4.2811, 4.0049, 0.202594], [0.276161, 0.0, 2.025651], [2.485839, 2.762, 2.025651], [1.2429, 1.5191, 4.253895], [4.0049, 1.2429, 3.848708], [1.5191, 4.2811, 4.253895], [4.2811, 4.0049, 3.848708], [-0.276161, 0.0, 6.076952], [3.038161, 2.762, 6.076952], [0.0, 0.0, 0.0], [2.762, 2.762, 0.0], [0.0, 0.0, 4.051302], [2.762, 2.762, 4.051302], [2.762, 0.0, 2.025651], [0.0, 2.762, 2.025651], [2.762, 0.0, 6.076952], [0.0, 2.762, 6.076952]]}, "structure_after_relaxing_A": {"symbols": ["O", "O", "O", "O", "O", "O", "O", "O", "O", "O", "O", "O", "Nb", "Nb", "Nb", "Nb", "K", "K", "K", "K"], "cell": [[5.524, 0.0, 0.0], [0.0, 5.524, 0.0], [0.0, 0.0, 8.064634]], "positions": [[1.378053, 1.383935, 8.0637], [4.140053, 1.378065, 0.000934], [1.383947, 4.145935, 8.0637], [4.145947, 4.140065, 0.000934], [0.001094, 0.00026, 2.016159], [2.760906, 2.76226, 2.016159], [1.378053, 1.383935, 4.033251], [4.140053, 1.378065, 4.031383], [1.383947, 4.145935, 4.033251], [4.145947, 4.140065, 4.031383], [5.522906, -0.00026, 6.048476], [2.763094, 2.76174, 6.048476], [0.0, -0.0, 0.0], [2.762, 2.762, 0.0], [0.0, -0.0, 4.032317], [2.762, 2.762, 4.032317], [2.762119, 2.6e-05, 2.016159], [-0.000119, 2.762026, 2.016159], [2.761881, -2.6e-05, 6.048476], [0.000119, 2.761974, 6.048476]]}}], "superlattice": {"thicknesses_A": {"Ba₀.₅Sr₀.₅Hf₀.₂₅Ti₀.₇₅O₃": 22.4, "KNbO₃": 26.2}, "atoms_held": [1, 3, 6, 8, 11, 14, 17, 20, 23, 26, 29, 31, 34, 36, 39, 42, 45, 48, 51, 53, 56, 59, 63, 66, 70, 73, 76, 79, 82, 85, 89, 92, 95, 98, 102, 105, 108, 111, 115, 118], "structure_before_relaxing_A": {"symbols": ["O", "O", "O", "O", "O", "O", "O", "O", "O", "O", "O", "O", "O", "O", "O", "O", "O", "O", "O", "O", "O", "O", "O", "O", "O", "O", "O", "O", "O", "O", "O", "O", "O", "Hf", "Hf", "Hf", "Ti", "Ti", "Ti", "Ti", "Ti", "Ti", "Ti", "Ti", "Ba", "Ba", "Ba", "Sr", "Sr", "Sr", "Ba", "Ba", "Sr", "Sr", "Sr", "O", "O", "O", "O", "O", "O", "O", "O", "O", "O", "O", "O", "O", "O", "O", "O", "O", "O", "O", "O", "O", "O", "O", "O", "O", "O", "O", "O", "O", "O", "O", "O", "O", "O", "O", "O", "O", "O", "O", "Nb", "Nb", "Nb", "Nb", "Nb", "Nb", "Nb", "Nb", "Nb", "Nb", "Nb", "Nb", "Nb", "K", "K", "K", "K", "K", "K", "K", "K", "K", "K", "K", "K", "K"], "cell": [[5.524, 0.0, 0.0], [0.0, 5.524, 0.0], [5.2e-05, 9.4e-05, 48.598556]], "positions": [[1.223969, 1.621473, 5e-06], [1.223988, 1.621507, 8.141276], [1.224007, 1.621541, 16.282547], [3.937565, 1.262446, 8.141244], [3.937584, 1.26248, 16.282515], [1.586454, 4.261588, 2.7e-05], [1.586473, 4.261622, 8.141298], [1.586492, 4.261656, 16.282569], [4.30005, 3.902561, 8.141266], [4.300069, 3.902595, 16.282537], [5.523985, 3.2e-05, 2.094523], [5.524004, 6.6e-05, 10.235794], [2.3e-05, 0.0001, 18.377065], [2.762021, 2.762, 2.065531], [2.76204, 2.762034, 10.206802], [2.762059, 2.762068, 18.348073], [1.385414, 1.375199, 4.070627], [1.385433, 1.375233, 12.211898], [1.385452, 1.375267, 20.353169], [4.192491, 1.428845, 4.070655], [4.19251, 1.428879, 12.211926], [4.192529, 1.428913, 20.353197], [1.331528, 4.095189, 4.070616], [1.331547, 4.095223, 12.211887], [1.331566, 4.095257, 20.353158], [4.138605, 4.148835, 4.070644], [4.138624, 4.148869, 12.211915], [4.138643, 4.148903, 20.353186], [3.4e-05, 5.524002, 6.046748], [5.3e-05, 3.6e-05, 14.188019], [2.761998, 2.762034, 6.07574], [2.762017, 2.762068, 14.217011], [2.762036, 2.762102, 22.358282], [-0.0, 0.0, -0.0], [1.9e-05, 3.4e-05, 8.141271], [3.8e-05, 6.8e-05, 16.282542], [2.762019, 2.762034, 8.141271], [2.762038, 2.762068, 16.282542], [1e-05, 1.7e-05, 4.070636], [2.9e-05, 5.1e-05, 12.211907], [4.8e-05, 8.5e-05, 20.353178], [2.76201, 2.762017, 4.070636], [2.762029, 2.762051, 12.211907], [2.762048, 2.762085, 20.353178], [2.762002, 1.5e-05, 2.08957], [2.762021, 4.9e-05, 10.230841], [2.76204, 8.3e-05, 18.372112], [2e-06, 2.762002, 2.103071], [2.1e-05, 2.762036, 10.244342], [4e-05, 2.76207, 18.385613], [2.762017, 1.9e-05, 6.051701], [2.762036, 5.3e-05, 14.192972], [1.7e-05, 2.762032, 6.0382], [3.6e-05, 2.762066, 14.179471], [5.5e-05, 2.7621, 22.320742], [1.378105, 1.384028, 24.40372], [1.378105, 1.384028, 32.468354], [1.378105, 1.384028, 40.532988], [4.140105, 1.378158, 24.405588], [4.140105, 1.378158, 32.470222], [4.140105, 1.378158, 40.534856], [4.140053, 1.378065, 0.000934], [1.383999, 4.146028, 24.40372], [1.383999, 4.146028, 32.468354], [1.383999, 4.146028, 40.532988], [4.145999, 4.140158, 24.405588], [4.145999, 4.140158, 32.470222], [4.145999, 4.140158, 40.534856], [4.145947, 4.140065, 0.000934], [0.001146, 0.000354, 26.420813], [0.001146, 0.000354, 34.485447], [0.001146, 0.000354, 42.550081], [2.760958, 2.762353, 26.420813], [2.760958, 2.762353, 34.485447], [2.760958, 2.762353, 42.550081], [1.378105, 1.384028, 28.437905], [1.378105, 1.384028, 36.502539], [1.378105, 1.384028, 44.567173], [4.140105, 1.378158, 28.436037], [4.140105, 1.378158, 36.500671], [4.140105, 1.378158, 44.565305], [1.383999, 4.146028, 28.437905], [1.383999, 4.146028, 36.502539], [1.383999, 4.146028, 44.567173], [4.145999, 4.140158, 28.436037], [4.145999, 4.140158, 36.500671], [4.145999, 4.140158, 44.565305], [5.522958, 5.523834, 22.388496], [5.522958, 5.523834, 30.45313], [5.522958, 5.523834, 38.517764], [5.522958, 5.523834, 46.582398], [2.763146, 2.761834, 30.45313], [2.763146, 2.761834, 38.517764], [2.763146, 2.761834, 46.582398], [5.2e-05, 9.4e-05, 24.404654], [5.2e-05, 9.4e-05, 32.469288], [5.2e-05, 9.4e-05, 40.533922], [2.762052, 2.762093, 24.404654], [2.762052, 2.762093, 32.469288], [2.762052, 2.762094, 40.533922], [2.762, 2.762, -0.0], [5.2e-05, 9.4e-05, 28.436971], [5.2e-05, 9.4e-05, 36.501605], [5.2e-05, 9.4e-05, 44.566239], [2.762052, 2.762093, 28.436971], [2.762052, 2.762093, 36.501605], [2.762052, 2.762093, 44.566239], [2.762171, 0.00012, 26.420813], [2.762171, 0.00012, 34.485447], [2.762171, 0.00012, 42.550081], [5.523933, 2.76212, 26.420813], [5.523933, 2.76212, 34.485447], [5.523933, 2.76212, 42.550081], [2.761933, 6.8e-05, 22.388496], [2.761933, 6.8e-05, 30.45313], [2.761933, 5.524068, 38.517764], [2.761933, 5.524068, 46.582398], [0.000171, 2.762068, 30.45313], [0.000171, 2.762068, 38.517764], [0.000171, 2.762068, 46.582398]]}, "structure_after_relaxing_A": {"symbols": ["O", "O", "O", "O", "O", "O", "O", "O", "O", "O", "O", "O", "O", "O", "O", "O", "O", "O", "O", "O", "O", "O", "O", "O", "O", "O", "O", "O", "O", "O", "O", "O", "O", "Hf", "Hf", "Hf", "Ti", "Ti", "Ti", "Ti", "Ti", "Ti", "Ti", "Ti", "Ba", "Ba", "Ba", "Sr", "Sr", "Sr", "Ba", "Ba", "Sr", "Sr", "Sr", "O", "O", "O", "O", "O", "O", "O", "O", "O", "O", "O", "O", "O", "O", "O", "O", "O", "O", "O", "O", "O", "O", "O", "O", "O", "O", "O", "O", "O", "O", "O", "O", "O", "O", "O", "O", "O", "O", "O", "Nb", "Nb", "Nb", "Nb", "Nb", "Nb", "Nb", "Nb", "Nb", "Nb", "Nb", "Nb", "Nb", "K", "K", "K", "K", "K", "K", "K", "K", "K", "K", "K", "K", "K"], "cell": [[5.524, 0.0, 0.0], [0.0, 5.524, 0.0], [5.2e-05, 9.4e-05, 48.598556]], "positions": [[1.196937, 1.635459, 0.178758], [1.223988, 1.621507, 8.141276], [1.226739, 1.62476, 16.276059], [3.937565, 1.262446, 8.141244], [3.932946, 1.264389, 16.286815], [1.61699, 4.315733, 0.060294], [1.586473, 4.261622, 8.141298], [1.591158, 4.259803, 16.286852], [4.30005, 3.902561, 8.141266], [4.297332, 3.899376, 16.27604], [5.524651, -0.000112, 2.131685], [5.524004, 6.6e-05, 10.235794], [-1.5e-05, 5.7e-05, 18.383052], [2.762348, 2.762436, 2.145824], [2.76204, 2.762034, 10.206802], [2.762007, 2.762096, 18.373583], [1.38138, 1.377667, 4.118005], [1.385433, 1.375233, 12.211898], [1.365952, 1.398054, 20.360872], [4.193737, 1.427242, 4.112581], [4.19251, 1.428879, 12.211926], [4.189917, 1.429637, 20.364736], [1.331748, 4.097419, 4.113085], [1.331547, 4.095223, 12.211887], [1.334076, 4.094569, 20.364769], [4.144399, 4.147103, 4.117998], [4.138624, 4.148869, 12.211915], [4.158058, 4.126113, 20.360899], [0.000233, 5.524352, 6.068401], [5.3e-05, 3.6e-05, 14.188019], [2.762336, 2.76207, 6.114836], [2.762017, 2.762068, 14.217011], [2.761975, 2.762117, 22.405765], [0.000345, -0.000371, 0.025468], [1.9e-05, 3.4e-05, 8.141271], [3.1e-05, 7.3e-05, 16.309431], [2.762019, 2.762034, 8.141271], [2.762028, 2.762081, 16.21166], [-0.001144, -0.001135, 4.102748], [2.9e-05, 5.1e-05, 12.211907], [-1.1e-05, 6.9e-05, 20.414983], [2.760583, 2.760888, 4.097151], [2.762029, 2.762051, 12.211907], [2.761981, 2.762084, 20.267075], [2.761967, -0.000527, 2.159028], [2.762021, 4.9e-05, 10.230841], [2.762008, 8.7e-05, 18.40803], [5.523406, 2.761431, 2.209396], [2.1e-05, 2.762036, 10.244342], [-1.6e-05, 2.762084, 18.399643], [2.761869, -0.000274, 6.073875], [2.762036, 5.3e-05, 14.192972], [-0.000498, 2.761592, 6.067583], [3.6e-05, 2.762066, 14.179471], [-7e-05, 2.762059, 22.219934], [1.231493, 1.529517, 24.334071], [1.378105, 1.384028, 32.468354], [1.385499, 1.386923, 40.527944], [4.027722, 1.26837, 24.381324], [4.140105, 1.378158, 32.470222], [4.137627, 1.385601, 40.528407], [3.907818, 1.208477, 0.061007], [1.496232, 4.255919, 24.381343], [1.383999, 4.146028, 32.468354], [1.387061, 4.13881, 40.527601], [4.292428, 3.994789, 24.334157], [4.145999, 4.140158, 32.470222], [4.138654, 4.137538, 40.528716], [4.32752, 3.888467, 0.178524], [0.000146, 0.000107, 26.385846], [0.001146, 0.000354, 34.485447], [0.00058, 0.000145, 42.513598], [2.76188, 2.762132, 26.435238], [2.760958, 2.762353, 34.485447], [2.762123, 2.762159, 42.549123], [1.38588, 1.368785, 28.43262], [1.378105, 1.384028, 36.502539], [1.393949, 1.372993, 44.548042], [4.15484, 1.385526, 28.435835], [4.140105, 1.378158, 36.500671], [4.152523, 1.394348, 44.544054], [1.369162, 4.138715, 28.436367], [1.383999, 4.146028, 36.502539], [1.37249, 4.130155, 44.544328], [4.138147, 4.155497, 28.432147], [4.145999, 4.140158, 36.500671], [4.130928, 4.151487, 44.548109], [5.524006, 5.524083, 22.385796], [5.523379, 5.524156, 30.447692], [5.522958, 5.523834, 38.517764], [5.524611, 5.524628, 46.52648], [2.762673, 2.762132, 30.470109], [2.763146, 2.761834, 38.517764], [2.762683, 2.761995, 46.596483], [2.5e-05, 9.6e-05, 24.416488], [5.2e-05, 9.4e-05, 32.469288], [0.000148, -0.000406, 40.558847], [2.762009, 2.7621, 24.305416], [2.762052, 2.762093, 32.469288], [2.762303, 2.761627, 40.470747], [2.762156, 2.761626, -0.078628], [-1.3e-05, 0.000139, 28.466367], [5.2e-05, 9.4e-05, 36.501605], [0.000595, -0.000282, 44.603089], [2.762062, 2.762139, 28.383678], [2.762052, 2.762093, 36.501605], [2.762581, 2.761686, 44.467933], [2.762026, 0.000168, 26.420578], [2.762171, 0.00012, 34.485447], [2.762388, -0.000142, 42.528596], [5.52404, 2.76218, 26.422903], [5.523933, 2.76212, 34.485447], [5.524467, 2.761991, 42.529423], [2.761904, 9.6e-05, 22.278493], [2.761969, 9.9e-05, 30.451177], [2.761933, 5.524068, 38.517764], [2.762387, 5.523635, 46.531564], [0.000106, 2.762094, 30.451312], [0.000171, 2.762068, 38.517764], [0.000218, 2.761849, 46.561594]]}}, "run_times": ["r²SCAN relaxation of a strained layer in the DFT code, 4 runs (20 atoms): 18 to 128 s each on 16 vCPUs (AMD EPYC).", "r²SCAN bands and permittivity of a strained layer in the DFT code, 2 runs (20 atoms): 103 to 104 s each on 16 vCPUs (AMD EPYC, Intel Xeon).", "r²SCAN, HSE06, dielectric-dependent hybrid and spin–orbit levels of a strained layer in the DFT code, 2 runs (20 atoms): 104 to 220 s each on 16 vCPUs (AMD EPYC).", "r²SCAN relaxation of the superlattice (120 atoms): 325 s on 16 vCPUs (AMD EPYC)."]}